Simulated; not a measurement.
{"formula": "BaLu2O4", "space_group": "Pnma", "property": "surface energy and band edges", "of": {"face": "(1 0 1)", "terminations": ["half a plane of O, with Lu at 1.41 Å, O at 1.71 Å, Ba at 2.02 Å, O at 2.40 Å, Lu at 2.54 Å, 2 O at 2.83 Å, Lu at 3.13 Å, O at 3.26 Å, Ba at 3.64 Å, O at 3.95 Å, Lu at 4.25 Å, O at 4.88 Å, O at 5.19 Å, Lu at 5.28 Å, 2 O at 5.68 Å and BaO at 5.98 Å beneath it as cut", "O, with O at 0.31 Å, Lu at 0.40 Å, half a plane of O at 0.82 Å and BaO at 1.10 Å beneath it as cut"]}, "method": {"name": "r²SCAN on a slab", "program": "dft"}, "notes": ["Those differ slightly, which adds to the error of any difference between the runs, and can by itself fail a check.", "The cut isn't flat, but goes round some atoms.", "The cut breaks 15.0 Ba–O (2.68 to 2.91 Å) and 7.5 Lu–O (2.26 Å) bonds per nm², for the two new faces together.", "The slab's two sides differ, so its energy and stress are their means, and any pair of numbers is in the order of the terminations.", "The slab is bare and stoichiometric. A learned potential (PET-OMat) chose its cut.", "The remaining notes are on the crystal's structure and ground state.", "The gap in r²SCAN is typically 20 to 30% too narrow, by our tests."], "caution": "Some of these results are doubtful; see the notes after them.", "values": {"mean_surface_energy_J_per_m2": null, "ionisation_energy_eV": null, "electron_affinity_eV": null}, "structure": {"cell": {"a": 10.299, "b": 3.379, "c": 11.93}, "sites": [["Ba", "4c", 0.2463, 0.25, 0.1499], ["Lu", "4c", 0.0724, 0.25, 0.3897], ["Lu", "4c", 0.0782, 0.25, 0.8921], ["O", "4c", 0.07, 0.25, 0.5738], ["O", "4c", 0.2908, 0.25, 0.8461], ["O", "4c", 0.3866, 0.25, 0.5179], ["O", "4c", 0.4804, 0.25, 0.2825]], "relaxed_in": "r²SCAN", "starting_structure": "a calculated one from the Materials Project", "slab": {"atoms": 84, "thickness_A": 23.4, "surface_cell": {"a": 3.38, "b": 15.76, "gamma": 90.0}}}, "ground_state": {"method": "r²SCAN", "program": "dft", "energy_above_hull_meV_per_atom": 0, "magnetic_order": "none"}, "notes_on_the_results": {"notes": ["As cut, the slab has an electric field inside, from a polar cut or from charge that passes between its sides, and it wasn't relaxed. Another termination of this face needn't have one. Such a field tilts a slab's levels, and makes its energy depend on its thickness. So its figures are unreliable, and none is given as a value.", "The remaining notes are on the crystal's structure and ground state.", "Learned potentials relaxed some other structures of this formula and put them higher, and DFT didn't calculate them, so one may still be lower."], "on_the_method": {"known_error": "None applies, since it gives no value."}}, "run_times": {"this_property": ["The learned potential PET-OMat, first guess at the structure, which DFT may not use (28 atoms): 10 s on 4 vCPUs (AMD EPYC).", "The learned potential PET-OMat, screening and relaxations of candidate slabs, 4 runs: from 51 s (at most 128 atoms, 1 face) to 11 min (at most 128 atoms, 13 faces) on 16 vCPUs, summing to 18 min.", "r²SCAN relaxation in a fixed cell, 6 runs (cell with vacuum): from 24 s (28 atoms, 10 k-points, 6 steps) to 3.0 min (84 atoms, 33 k-points, 8 steps) on 16 vCPUs (AMD EPYC), summing to 8.6 min.", "r²SCAN relaxation in a fixed cell (56 atoms, 6 k-points, cell with vacuum, 6 steps): 5 s on one H100 GPU.", "r²SCAN single point, 4 runs (28 atoms): from 20 s (36 k-points) to 51 s (12 k-points, cell with vacuum) on 4 vCPUs, summing to 2.1 min.", "r²SCAN single point, 10 runs: from 14 s (56 atoms, 18 k-points) to 2.9 min (84 atoms, 64 k-points, cell with vacuum) on 16 vCPUs (AMD EPYC), summing to 11 min.", "r²SCAN single point with band energies, 3 runs (cell with vacuum): from 81 s (56 atoms, 12 k-points, bands at 23 k-points) to 4.2 min (84 atoms, 64 k-points, bands at 23 k-points) on 16 vCPUs (AMD EPYC), summing to 9.2 min.", "r²SCAN single point with band energies, 2 runs (28 atoms, bands at 1 k-point): 16 s (12 k-points) and 20 s (24 k-points) on 4 vCPUs (AMD EPYC).", "HSE06 single point (28 atoms, 12 k-points): 16 s on 16 vCPUs (AMD EPYC 9R45).", "HSE06 single point, 2 runs (cell with vacuum): 7.8 min (28 atoms, 8 k-points) and 59 min (56 atoms, 4 k-points) on 16 vCPUs (AMD EPYC).", "HSE06 single point, unfinished (56 atoms, 12 k-points, cell with vacuum): 20 h on 16 vCPUs (AMD EPYC).", "Together these used 351 vCPU-hours and 5 s of an H100.", "These runs were for 4 cuts of its faces together."]}}